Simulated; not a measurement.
{"formula": "Sr4Te3S", "space_group": "P2/c", "property": "vacancy", "of": {"defect": "S vacancy", "charge": 0}, "method": {"name": "r²SCAN+rVV10 supercell, relaxed in a fixed cell", "program": "dft", "known_error": "In 25 pure metals the vacancy's energy was 0.3 eV from the measured one on average and up to 1.1 eV off, and five vacancies other than O's in compounds with a gap were 0.2 to 1.1 eV too low; no alloy or metallic compound was checked, and of magnetic compounds only two oxides, whose O vacancies were 0.3 and 0.9 eV too high."}, "notes": ["It is in a supercell of 64 atoms that repeats every 13.0 Å.", "In the compound the chemical potential of S is at most its element's, and wherever it is lower, the vacancy costs less by as much.", "Only the neutral defect was calculated, though in a crystal with a gap a charged one may cost less.", "The values leave out spin–orbit coupling.", "The remaining notes are on the crystal's structure and ground state.", "The gap in r²SCAN+rVV10 is typically 20 to 30% too narrow, by our tests.", "With spin–orbit coupling a gap in r²SCAN+rVV10 is usually too narrow, so it needn't be nearer the real one than the gap without."], "values": {"formation_energy_with_its_atom_put_in_its_element_eV": 5.28, "the_same_with_no_atom_moved_eV": 5.33, "element_as": "orthorhombic S₈ (space group Fddd)", "change_of_net_moment_muB": 0.0}, "structure": {"cell": {"a": 7.985, "b": 9.22, "c": 7.958, "beta": 109.52}, "sites": [["Sr", "4g", 0.2563, 0.1359, 0.0113], ["Sr", "4g", 0.2687, 0.3846, 0.4962], ["Te", "2e", 0, 0.1262, 0.25], ["Te", "2e", 0, 0.6234, 0.25], ["Te", "2f", 0.5, 0.8734, 0.25], ["S", "2f", 0.5, 0.3792, 0.25]], "relaxed_in": "r²SCAN+rVV10", "starting_structure": "a calculated one from the Alexandria database"}, "ground_state": {"method": "r²SCAN+rVV10", "program": "dft", "energy_above_hull_meV_per_atom": 38, "magnetic_order": "none"}, "notes_on_the_results": {"notes": ["Relaxing moves the nearest atoms: 6 Sr by 0.07 Å outwards on average.", "The crystal's gap in r²SCAN+rVV10 is 2.07 eV, and the vacancy leaves 2.0 electrons in it, about 1.7 eV above the valence band.", "A learned potential (PET-OMat) gave DFT its first guess, and found no other low minimum by pushing the atoms around this vacancy."]}, "run_times": {"this_property": ["The learned potential PET-OMat, relaxations of a supercell with a vacancy (63 atoms, 1 defect position): 28 s on 16 vCPUs (AMD EPYC).", "r²SCAN+rVV10 relaxation in a fixed cell, 2 runs (4 k-points): 40 s (63 atoms, 5 steps) and 45 s (64 atoms, 4 steps) on 16 vCPUs (AMD EPYC).", "r²SCAN+rVV10 single point, 4 runs (63 atoms): from 17 s (4 k-points) to 78 s (4 k-points, spin-polarised) on 16 vCPUs (AMD EPYC), summing to 3.3 min.", "r²SCAN+rVV10 single point, 2 runs (16 atoms): 21 s (16 k-points) and 31 s (36 k-points) on 4 vCPUs (Intel Xeon).", "Together these used 86 vCPU-minutes.", "Its runs, timed or not, include those on the perfect crystal, but not any shared ones behind its element's energy."]}}